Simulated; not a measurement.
{"formula": "BaSb2O4", "space_group": "C2/m", "property": "one free layer's structure and bands, and the energy to peel it off the crystal", "method": {"name": "r²SCAN+rVV10, with HSE06 for the gap that is marked so", "program": "dft", "known_error": "In our tests its exfoliation energies lay within the wide scatter of measurements for three crystals and 35% under the one measurement for a fourth, the gaps of 11 monolayers were on average a fifth narrower than tunnelling spectra give on a substrate (which itself narrows them), and the ionisation energies of three dichalcogenides were within 0.15 eV of the usual values on a substrate, so that with the narrow gaps their affinities came out 0.4 to 0.6 eV too large, while wide-gap BN's ionisation energy was 1.5 eV too small. Those tests were all without HSE06."}, "notes": ["X lies along the layer's a, and Y along its b.", "Here k is in the reciprocal vectors of the layer's cell.", "The layer's other figures leave out spin–orbit coupling.", "The shortest contact between the crystal's layers is O–O.", "The layer was relaxed with about 14 Å of vacuum between its images, keeping its symmetry, and wasn't tested for distortions or unstable vibrations. Its cell is converged to about 0.3% by its stress, with any steps made between relaxations in fixed cells.", "The space group and the ground state are the bulk crystal's, as are the sizes of the errors in the later notes, though their warnings about the method hold for the layer too.", "The remaining notes are on the crystal's structure and ground state.", "The gap in r²SCAN+rVV10 is typically 20 to 30% too narrow, by our tests."], "caution": "Some of these results are doubtful; see the notes after them.", "structure": {"free_layer": {"layer_group_in_its_standard_setting": "p2_1/m11", "cell": {"a": 4.231, "b": 7.0, "gamma": 90.0}, "columns": ["element", "x", "y", "height_Å"], "atoms": [["Ba", 0.25, 0.7499, -0.033], ["Ba", 0.75, 0.2501, 0.033], ["Sb", 0.75, 0.9666, -3.137], ["Sb", 0.25, 0.3435, -3.116], ["Sb", 0.75, 0.6565, 3.116], ["Sb", 0.25, 0.0334, 3.137], ["O", 0.25, 0.0551, -2.99], ["O", 0.75, 0.2545, -2.922], ["O", 0.75, 0.902, -1.279], ["O", 0.25, 0.4127, -1.264], ["O", 0.75, 0.5873, 1.264], ["O", 0.25, 0.098, 1.279], ["O", 0.25, 0.7455, 2.922], ["O", 0.75, 0.9449, 2.99]], "relaxed_in": "r²SCAN+rVV10"}, "bulk_crystal": {"cell": {"a": 19.616, "b": 4.231, "c": 7, "beta": 95.86}, "sites": [["Ba", "4i", 0.2485, 0, 0.2486], ["Sb", "4i", 0.0901, 0, 0.7978], ["Sb", "4i", 0.4104, 0, 0.5788], ["O", "4i", 0.0959, 0, 0.5105], ["O", "4i", 0.185, 0, 0.8947], ["O", "4i", 0.3153, 0, 0.6173], ["O", "4i", 0.398, 0, 0.2879]], "relaxed_in": "r²SCAN+rVV10", "starting_structure": "a guess, made by putting other elements into another crystal's structure, and relaxing or resizing it with learned potentials"}}, "values": {"exfoliation_energy_meV_per_Å2": 15.0, "exfoliation_energy_meV_per_atom": 32, "layer_band_gap_eV": 3.72, "layer_gap_is_direct": false, "layer_least_direct_gap_eV": 3.94, "layer_valence_top_at": "a point near k = (0.31, 0.5)", "layer_conduction_bottom_at": "Y", "layer_band_gap_hse06_eV": 4.51, "layer_band_gap_with_spin_orbit_eV": 3.71, "layer_ionisation_energy_eV": 5.64, "layer_electron_affinity_eV": 1.92, "layer_magnetic_order": "none", "layer_thickness_between_outermost_nuclei_Å": 6.27, "layer_strain_when_freed_percent": 0.0, "layer_spacing_in_the_crystal_Å": 9.76, "shortest_contact_between_layers_Å": 3.75}, "ground_state": {"method": "r²SCAN+rVV10", "program": "dft", "energy_above_hull_meV_per_atom": 7, "magnetic_order": "none"}, "notes_on_the_results": {"notes": ["Where the edges lie is less sure than the gap, since other valleys may come close.", "In HSE06, by the DFT code, at the same positions and without spin–orbit coupling, the layer's gap is 4.51 eV, indirect by 0.17 eV. The crystal's gap in HSE06 is 4.07 eV.", "In the DFT code's r²SCAN+rVV10, the layer's gap is 3.71 eV with spin–orbit coupling and 3.72 eV without."]}, "run_times": {"this_property": ["r²SCAN+rVV10 single point, 8 runs (14 atoms): from 13 s (15 k-points, cell with vacuum) to 23 s (72 k-points) on 4 vCPUs (AMD EPYC), summing to 2.4 min.", "r²SCAN+rVV10 single point (14 atoms, 72 k-points): 10 s on 16 vCPUs (AMD EPYC).", "r²SCAN+rVV10 relaxation in a fixed cell, 3 runs (14 atoms, 24 k-points, cell with vacuum): from 9 s (6 steps) to 18 s (7 steps) on 16 vCPUs (AMD EPYC), summing to 40 s.", "r²SCAN+rVV10 single point with band energies, 6 runs (14 atoms): from 8 s (24 k-points, bands at 15 k-points, cell with vacuum) to 16 s (24 k-points, bands at 36 k-points, cell with vacuum) on 16 vCPUs (AMD EPYC), summing to 70 s.", "HSE06 single point with band energies, 2 runs (14 atoms): 24 s (25 k-points, bands at 8 k-points) and 33 s (15 k-points, bands at 6 k-points, cell with vacuum) on 16 vCPUs (AMD EPYC).", "r²SCAN+rVV10+SOC single point with band energies (14 atoms, 15 k-points, bands at 14 k-points, cell with vacuum): 24 s on 16 vCPUs (AMD EPYC).", "Together these used 63 vCPU-minutes."]}}